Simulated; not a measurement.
{"formula": "Sc5ZrPd4", "space_group": "P4/mmm", "property": "electric field gradients and quadrupole couplings", "method": {"name": "r²SCAN", "program": "dft", "known_error": "In our tests on 74 crystals, 83 quadrupole couplings of various elements lay typically 10% from the measured ones, and within 25% four times in five, though small ones can be far off."}, "caution": "Some of these results are doubtful; see the notes after them.", "structure": {"cell": {"a": 3.288, "c": 17.605}, "sites": [["Sc", "1a", 0, 0, 0], ["Sc", "2g", 0, 0, 0.1882], ["Sc", "2g", 0, 0, 0.3747], ["Zr", "1d", 0.5, 0.5, 0.5], ["Pd", "2h", 0.5, 0.5, 0.0946], ["Pd", "2h", 0.5, 0.5, 0.2804]], "relaxed_in": "r²SCAN", "starting_structure": "a calculated one from the Alexandria database"}, "values": {"sites": null}, "ground_state": {"method": "r²SCAN", "program": "dft", "energy_above_hull_meV_per_atom": 27, "magnetic_order": "none"}, "notes_on_the_results": {"notes": ["The gradients are for atoms at rest. Vzz is the tensor's principal value of largest size, in 10²¹ V/m², and η its asymmetry. C_Q is the size of eQVzz/h, for ⁴⁵Sc, which has spin 7/2 and Q = −220 mb (Stone, IAEA, INDC(NDS)-0833, 2021). A site's number counts its element's sites in the structure's order. None is given as a value, since a gradient at Sc didn't settle.", "The gradient at Sc1 didn't settle, since its Vzz of about −0.22 changes by 0.07 on a coarser mesh of k-points.", "At Sc2, Vzz = +0.31 along c and η = 0, so ⁴⁵Sc has C_Q = 1.63 MHz and its highest NQR line at 0.348 MHz.", "At Sc3, Vzz = −0.133 along c and η = 0, so ⁴⁵Sc has C_Q = 0.706 MHz and its highest NQR line at 0.151 MHz. A coarser mesh of k-points changes it by 15%.", "Vzz at other sites: Zr +4.78, Pd1 −0.88, Pd2 −1.37.", "At another element's site that isn't called unsure, a coarser mesh of k-points may change the gradient by up to a quarter, or by 0.04 × 10²¹ V/m² where it is small."]}, "run_times": {"this_property": ["r²SCAN single point with electric field gradients (10 atoms, 2,028 k-points): 15 s on 16 vCPUs (AMD EPYC).", "r²SCAN single point with electric field gradients (10 atoms, 968 k-points): 36 s on 4 vCPUs (AMD EPYC).", "Together these used 6.4 vCPU-minutes."]}}